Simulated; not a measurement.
{"material": "amorphous SiO₂/largely crystalline HfO₂ with an oxide layer of 75% Ta and 25% B", "family": "dipole layers between amorphous silica and largely crystalline hafnia", "design": {"dopant": "Ta", "codopant": "B", "share": 25}, "added_cations_1e14_per_cm2": {"B": 1.81, "Ta": 5.44}, "method": "Learned potentials made this structure. NEP89 quenched the two films, and PET-MAD relaxed them, and then, with every mass set to 25 u, melted the middle of the stack at 5000 K, held it at 3200 K for 4.5 ps, cooled it to 1400 K in 9 ps and then to 100 K, and relaxed it. r²SCAN at 500 eV (PAW, Γ point, dipole correction) then relaxed it for up to 12 steps, towards 0.12 eV/Å. Atoms tagged 0 stayed where the potentials put them, and those tagged 2 moved as one body. The undoped stacks' and crystalline oxides' values were calculated beforehand in the DFT code, with the same PAW files. A threshold shift is the vacuum step of a blank, which is the same stack with a layer of HfO₂, less this stack's.", "check_against_measurements": "This method missed its check: for six elements, differences between mean shifts were 0.32 V off, where 0.25 was allowed and predicting no change gives 0.44. That supports a large change's direction, and not its size. The other quantities are unchecked.", "limits": "There is no silicon channel, gate metal or fixed charge, and the layer was put at the interface by hand. The potentials have no explicit long-range electrostatics. PET-MAD's energies favour large dipoles more than r²SCAN's do, so it probably exaggerates differences between layers. The slab's free faces can set its gap. The melt's height is fixed by an assumed volume for each oxide, which the added thickness mostly repeats.", "note": "This is one small glass. Its step scatters from glass to glass by 0.6 to 1.2 V, depending on the layer, so only the mean of many is a prediction. A state's shares are as the DFT code divides it among the atoms, and another division would give other shares.", "zero_of_the_shifts": "The blank only adds HfO₂ to HfO₂, which should shift nothing, yet its vacuum step lies 0.26 ± 0.05 V from that of the stack with no layer, for an unknown cause. So the zero of these shifts is unsure by about that much, and those from the blank were mostly more negative than the measured ones. This layer's mean shift is negative from the blank and positive from the stack with no layer, so the calculation doesn't show which way it moves a threshold.", "threshold_shift_of_all_cells_V": {"mean": -0.189, "standard_error": 0.071, "cells": 127, "mean_from_the_stack_with_no_layer": 0.075}, "r2SCAN": {"vacuum_step_hafnia_less_silica_eV": -2.364, "slab_gap_eV": 3.912, "highest_filled_state_shares": {"O": 0.95, "Si": 0.02, "Hf": 0.0, "Ta": 0.01, "B": 0.01}, "lowest_empty_state_shares": {"O": 0.35, "Si": 0.0, "Hf": 0.15, "Ta": 0.51, "B": 0.0}, "threshold_shift_V": 0.361, "largest_force_left_eV_per_angstrom": 0.081, "dopants": {"B": {"effective_coordination_number": 3.32, "oxygen_bond_angstrom": 1.408, "share_of_its_oxygens_on_Si": 0.29, "share_of_its_oxygens_on_Hf": 0.57}, "Ta": {"effective_coordination_number": 4.95, "oxygen_bond_angstrom": 1.932, "share_of_its_oxygens_on_Si": 0.41, "share_of_its_oxygens_on_Hf": 0.41}}, "Si_O_Si_bridges": 40, "oxygens_on_one_Si": 16, "O_O_bonds": 0}, "structure_from_the_learned_potentials": {"cell_angstrom": [10.5, 10.5, 30.0], "elements": "O O Si O Si Si Si O O O O Si O O O O O O O Si O Si O Si O Si Si O O Si O Si O O O O O Si O O Si O Si Si O O Si O O O O Si Si O O O Si O Si O O O O O O O O Si O Si Si O Hf O O Hf O Hf O O Hf O Hf O O O O O Hf Hf O O Hf O O O O Hf O O Hf O O O O O O O Hf Hf O O O O Hf O Hf O Hf Hf O O Hf Hf Hf O O Hf O O Hf O Hf O O O O Hf O Hf O O O O O O O O O O O Ta O O O Ta O Ta B O O O O O Ta Ta O O Ta B", "tags": "01110001101101101001010101101101101111000100010111111011000110001001110122111111122221211221121121211211112212212122222112221121222221112211212111111111111111111111111111", "positions_angstrom": [[1.367, 3.552, 9.139], [0.856, 4.86, 11.394], [6.748, 5.046, 9.721], [3.344, 3.32, 16.214], [2.68, 0.043, 7.344], [1.785, 3.06, 7.643], [7.221, 2.867, 6.028], [4.115, 1.594, 13.082], [0.363, 10.17, 11.717], [1.906, 1.447, 7.576], [8.398, 0.932, 10.79], [3.66, 8.219, 12.418], [5.672, 4.278, 8.731], [10.103, 8.748, 13.702], [4.07, 6.659, 12.533], [3.459, 10.0, 8.69], [2.245, 3.439, 13.932], [0.466, 3.497, 6.718], [2.461, 7.602, 8.67], [3.329, 2.999, 12.789], [6.526, 1.433, 5.627], [0.973, 7.918, 14.029], [8.234, 2.994, 7.38], [7.664, 9.994, 10.628], [9.153, 5.465, 6.65], [4.283, 3.415, 17.484], [8.361, 1.631, 12.249], [6.089, 9.77, 6.861], [7.386, 2.71, 16.031], [5.739, 8.507, 17.512], [8.081, 5.749, 8.968], [10.359, 8.9, 10.851], [2.488, 2.813, 11.404], [5.876, 3.805, 6.241], [1.042, 0.408, 14.104], [8.743, 8.814, 10.936], [5.715, 5.949, 10.64], [1.978, 4.086, 10.541], [10.291, 7.312, 7.963], [7.688, 7.738, 7.438], [4.943, 3.433, 7.552], [9.004, 0.639, 13.371], [8.811, 6.591, 7.771], [9.366, 3.856, 6.498], [3.839, 0.305, 6.196], [3.69, 8.534, 10.827], [5.399, 0.698, 6.593], [3.231, 5.133, 10.403], [9.058, 5.719, 12.153], [7.584, 4.305, 13.753], [2.212, 8.398, 13.119], [0.119, 6.079, 12.113], [8.238, 4.331, 12.272], [5.242, 8.067, 8.651], [7.366, 4.127, 10.907], [1.136, 1.796, 16.371], [3.756, 8.474, 9.222], [8.5, 3.417, 5.108], [6.584, 8.789, 8.028], [4.473, 4.136, 12.459], [0.671, 6.365, 13.65], [1.533, 9.385, 7.048], [3.312, 3.668, 7.341], [7.314, 9.8, 9.077], [6.417, 9.966, 11.656], [0.505, 9.265, 9.44], [5.182, 1.82, 7.783], [10.354, 10.29, 13.236], [9.193, 3.006, 12.239], [4.41, 5.461, 11.499], [1.046, 8.33, 8.226], [0.386, 7.422, 11.256], [8.487, 9.571, 23.357], [4.989, 0.506, 24.884], [2.015, 7.104, 17.842], [1.42, 10.49, 19.595], [1.478, 6.704, 20.803], [5.237, 5.148, 19.51], [8.604, 6.602, 20.908], [4.935, 9.24, 21.22], [10.285, 2.647, 20.79], [10.234, 5.439, 23.076], [1.483, 4.32, 23.361], [3.237, 0.183, 23.073], [3.235, 5.43, 23.066], [1.462, 9.241, 21.199], [10.237, 0.188, 23.065], [10.14, 9.061, 19.207], [1.454, 5.29, 19.12], [6.737, 6.906, 24.458], [1.485, 0.505, 24.886], [10.066, 3.95, 15.218], [4.905, 10.442, 19.565], [1.482, 2.947, 24.836], [4.973, 3.969, 21.18], [6.365, 8.718, 19.063], [4.982, 2.948, 24.839], [0.303, 8.059, 17.466], [3.235, 2.904, 22.879], [1.316, 9.871, 17.599], [6.738, 2.456, 20.856], [8.484, 5.758, 24.892], [5.176, 4.738, 17.546], [1.639, 4.045, 21.034], [3.435, 3.616, 18.955], [1.48, 1.489, 21.076], [10.236, 8.161, 22.878], [6.736, 8.16, 22.875], [6.832, 7.72, 20.781], [10.237, 6.909, 24.464], [4.986, 5.757, 24.881], [5.344, 10.087, 17.424], [10.237, 2.912, 22.878], [6.939, 3.77, 19.368], [3.237, 6.903, 24.454], [3.236, 8.156, 22.87], [10.238, 1.655, 24.459], [6.738, 0.187, 23.068], [6.737, 1.653, 24.463], [3.206, 2.564, 20.747], [8.561, 1.482, 21.006], [8.487, 0.505, 24.885], [1.486, 9.57, 23.357], [3.236, 1.653, 24.464], [10.254, 7.754, 20.78], [5.121, 6.672, 21.076], [8.486, 8.2, 24.831], [3.326, 7.656, 20.906], [4.985, 8.198, 24.828], [8.488, 2.947, 24.833], [4.986, 4.315, 23.36], [6.737, 5.434, 23.069], [8.486, 4.322, 23.363], [4.43, 7.559, 17.437], [8.078, 0.319, 17.443], [8.395, 9.222, 21.102], [1.488, 8.199, 24.83], [4.988, 9.569, 23.357], [4.911, 1.458, 21.03], [8.579, 0.084, 19.464], [1.488, 5.758, 24.887], [3.297, 8.722, 19.191], [6.731, 2.908, 22.882], [3.48, 6.26, 19.291], [9.121, 7.873, 16.531], [6.302, 0.344, 14.924], [3.494, 0.227, 15.617], [5.213, 2.083, 17.582], [8.494, 4.789, 17.502], [10.236, 4.037, 19.341], [4.586, 9.25, 13.23], [5.569, 0.4, 13.18], [6.706, 0.864, 19.511], [6.909, 6.269, 19.239], [8.536, 4.018, 21.216], [6.591, 1.091, 16.642], [3.158, 0.93, 19.286], [1.474, 3.496, 15.729], [3.317, 7.467, 18.289], [10.284, 1.165, 19.26], [6.817, 1.799, 12.698], [1.321, 4.644, 17.2], [10.21, 6.512, 18.919], [1.29, 8.426, 15.556], [8.499, 5.053, 19.378], [8.292, 4.357, 15.574], [6.779, 8.049, 16.411], [7.873, 6.222, 15.412], [1.796, 0.043, 15.816], [7.934, 7.367, 16.119]]}, "structure_after_r2SCAN": {"cell_angstrom": [10.5, 10.5, 30.0], "elements": "O O Si O Si Si Si O O O O Si O O O O O O O Si O Si O Si O Si Si O O Si O Si O O O O O Si O O Si O Si Si O O Si O O O O Si Si O O O Si O Si O O O O O O O O Si O Si Si O Hf O O Hf O Hf O O Hf O Hf O O O O O Hf Hf O O Hf O O O O Hf O O Hf O O O O O O O Hf Hf O O O O Hf O Hf O Hf Hf O O Hf Hf Hf O O Hf O O Hf O Hf O O O O Hf O Hf O O O O O O O O O O O Ta O O O Ta O Ta B O O O O O Ta Ta O O Ta B", "tags": "01110001101101101001010101101101101111000100010111111011000110001001110122111111122221211221121121211211112212212122222112221121222221112211212111111111111111111111111111", "positions_angstrom": [[1.367, 3.552, 9.139], [0.993, 4.789, 11.438], [6.787, 5.017, 9.717], [3.91, 3.118, 16.16], [2.68, 0.043, 7.344], [1.785, 3.06, 7.643], [7.221, 2.867, 6.028], [4.351, 1.485, 12.928], [0.482, 10.055, 11.764], [1.906, 1.447, 7.576], [8.558, 0.806, 10.813], [3.79, 8.147, 12.391], [5.672, 4.278, 8.731], [10.297, 8.719, 13.833], [4.12, 6.57, 12.498], [3.459, 10.0, 8.69], [2.634, 3.321, 13.903], [0.466, 3.497, 6.718], [2.461, 7.602, 8.67], [3.591, 2.895, 12.655], [6.526, 1.433, 5.627], [1.162, 7.839, 14.011], [8.234, 2.994, 7.38], [7.754, 9.918, 10.614], [9.153, 5.465, 6.65], [4.884, 3.178, 17.413], [8.555, 1.543, 12.252], [6.089, 9.77, 6.861], [7.966, 2.453, 16.032], [6.357, 8.265, 17.465], [8.081, 5.749, 8.968], [10.426, 8.838, 10.861], [2.64, 2.748, 11.338], [5.876, 3.805, 6.241], [1.33, 0.289, 14.153], [8.811, 8.719, 10.919], [5.785, 5.968, 10.602], [2.069, 4.032, 10.521], [10.291, 7.312, 7.963], [7.688, 7.738, 7.438], [4.943, 3.433, 7.552], [9.296, 0.674, 13.42], [8.811, 6.591, 7.771], [9.366, 3.856, 6.498], [3.839, 0.305, 6.196], [3.763, 8.518, 10.821], [5.399, 0.698, 6.593], [3.307, 5.086, 10.352], [9.179, 5.65, 12.124], [7.944, 4.122, 13.8], [2.334, 8.361, 13.048], [0.237, 6.02, 12.105], [8.389, 4.244, 12.235], [5.242, 8.067, 8.651], [7.41, 4.118, 10.93], [1.704, 1.603, 16.426], [3.756, 8.474, 9.222], [8.5, 3.417, 5.108], [6.584, 8.789, 8.028], [4.686, 4.058, 12.313], [0.804, 6.307, 13.633], [1.533, 9.385, 7.048], [3.312, 3.668, 7.341], [7.314, 9.8, 9.077], [6.534, 9.886, 11.67], [0.505, 9.265, 9.44], [5.182, 1.82, 7.783], [10.585, 10.238, 13.305], [9.34, 2.934, 12.073], [4.498, 5.417, 11.429], [1.046, 8.33, 8.226], [0.48, 7.366, 11.246], [9.194, 9.238, 23.328], [5.696, 0.174, 24.855], [2.662, 6.874, 17.825], [2.126, 10.199, 19.572], [2.158, 6.401, 20.77], [5.931, 4.872, 19.464], [9.278, 6.304, 20.912], [5.642, 8.93, 21.197], [10.981, 2.341, 20.75], [10.941, 5.106, 23.046], [2.189, 3.987, 23.332], [3.944, -0.15, 23.043], [3.942, 5.098, 23.037], [2.175, 8.93, 21.178], [10.944, -0.145, 23.035], [10.859, 8.798, 19.203], [2.132, 5.015, 19.099], [7.443, 6.574, 24.428], [2.191, 0.172, 24.856], [10.586, 3.706, 15.205], [5.592, 10.162, 19.56], [2.189, 2.614, 24.806], [5.643, 3.671, 21.133], [6.997, 8.433, 19.011], [5.688, 2.616, 24.81], [0.95, 7.808, 17.45], [3.941, 2.572, 22.85], [1.993, 9.63, 17.549], [7.429, 2.164, 20.819], [9.19, 5.426, 24.862], [5.819, 4.476, 17.497], [2.328, 3.736, 21.028], [4.048, 3.363, 18.898], [2.173, 1.18, 21.054], [10.942, 7.829, 22.849], [7.442, 7.827, 22.845], [7.511, 7.436, 20.739], [10.943, 6.576, 24.434], [5.692, 5.424, 24.851], [5.924, 9.837, 17.409], [10.944, 2.579, 22.848], [7.604, 3.5, 19.354], [3.943, 6.571, 24.425], [3.942, 7.823, 22.841], [10.944, 1.322, 24.43], [7.444, -0.145, 23.038], [7.443, 1.32, 24.433], [3.898, 2.275, 20.708], [9.251, 1.182, 20.946], [9.194, 0.172, 24.856], [2.192, 9.237, 23.327], [3.943, 1.321, 24.434], [10.926, 7.453, 20.751], [5.808, 6.369, 21.034], [9.192, 7.868, 24.801], [4.006, 7.36, 20.873], [5.692, 7.866, 24.799], [9.194, 2.614, 24.804], [5.692, 3.983, 23.331], [7.443, 5.102, 23.04], [9.193, 3.989, 23.333], [5.064, 7.307, 17.39], [8.691, 0.045, 17.387], [9.079, 8.925, 21.043], [2.195, 7.866, 24.8], [5.694, 9.237, 23.327], [5.6, 1.161, 21.022], [9.269, -0.188, 19.386], [2.195, 5.425, 24.857], [3.961, 8.456, 19.176], [7.438, 2.576, 22.852], [4.157, 6.002, 19.243], [9.685, 7.637, 16.682], [6.713, 0.148, 14.903], [3.967, 0.091, 15.395], [5.798, 1.836, 17.522], [9.122, 4.508, 17.495], [10.935, 3.753, 19.319], [4.769, 9.104, 13.231], [5.76, 0.262, 13.227], [7.381, 0.592, 19.473], [7.597, 6.001, 19.205], [9.234, 3.706, 21.182], [7.173, 0.829, 16.598], [3.852, 0.66, 19.272], [2.013, 3.294, 15.725], [3.972, 7.208, 18.259], [10.986, 0.882, 19.215], [7.023, 1.668, 12.753], [1.904, 4.486, 17.154], [10.862, 6.23, 18.921], [1.683, 8.252, 15.51], [9.193, 4.775, 19.349], [8.819, 4.118, 15.548], [7.376, 7.845, 16.332], [8.54, 6.01, 15.428], [2.284, -0.126, 15.756], [8.546, 7.148, 16.145]]}, "run_times": ["melt and quench of 2 cells with the learned potential PET-MAD, 64 runs (170 atoms): 2,229 to 7,857 s each on 4 vCPUs (AMD EPYC, Intel Xeon).", "r²SCAN relaxation, 128 runs (170 atoms): 117 to 1,176 s each on 16 vCPUs (AMD EPYC, Intel Xeon).", "HSE06 single point, 4 runs (170 atoms): 427 to 1,407 s each on 16 vCPUs (AMD EPYC, Intel Xeon)."]}